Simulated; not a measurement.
{"formula": "Ca2BiAs2", "space_group": "P4/mbm", "property": "electric field gradients and quadrupole couplings", "method": {"name": "r²SCAN+rVV10", "program": "dft", "known_error": "In our tests on 74 crystals, 83 quadrupole couplings of various elements lay typically 10% from the measured ones, and within 25% four times in five, though small ones can be far off."}, "notes": ["The gradients are for atoms at rest. Vzz is the tensor's principal value of largest size. A coupling is the size of eQVzz/h, for the isotope's tabulated quadrupole moment Q (Stone, IAEA, INDC(NDS)-0833, 2021, and for Bi arXiv:2503.19488). The gradients are calculated with harder PAW data than usual, which can change the gradients at elements other than Bi by about a tenth.", "Spin–orbit coupling is left out, which can move the gradients at and beside Bi. In our tests it moved some heavy elements' by next to nothing, and Bi's in Bi₂Se₃ by over half."], "caution": "Some of these results are doubtful; see the notes after them.", "structure": {"cell": {"a": 7.987, "c": 3.976}, "sites": [["Ca", "4g", 0.1459, 0.6459, 0], ["Bi", "2b", 0, 0, 0.5], ["As", "4h", 0.3398, 0.8398, 0.5]], "relaxed_in": "r²SCAN+rVV10", "starting_structure": "a calculated one from the Alexandria database"}, "values": {"sites": {"Ca": {"Vzz_1e21_V_per_m2": 2.32, "asymmetry": 0.53, "isotope": "43Ca", "quadrupole_coupling_size_MHz": 2.29, "highest_NQR_line_MHz": 0.476}, "Bi": {"Vzz_1e21_V_per_m2": -59.3, "asymmetry": 0.0, "Vzz_axis": "along c", "isotope": "209Bi", "quadrupole_coupling_size_MHz": 605, "highest_NQR_line_MHz": 101}, "As": {"Vzz_1e21_V_per_m2": 18.5, "asymmetry": 0.12, "isotope": "75As", "quadrupole_coupling_size_MHz": 139, "highest_NQR_line_MHz": 69.9}}}, "ground_state": {"method": "r²SCAN+rVV10", "program": "dft", "energy_above_hull_meV_per_atom": 89, "magnetic_order": "none"}, "notes_on_the_results": {"notes": ["By Löwdin's projections, Bi's p orbital along the axis of Vzz holds 1.22 electrons, and the two across it 0.86 each on average. These counts move charge from anions to cations, so they compare only between sites with like neighbours, and to about 0.03 electron. In our tests such counts followed large changes of a gradient, but not always those of about 10%.", "At Ca and As, a coarser mesh of k-points may change the gradient by up to a quarter, or by 0.04 × 10²¹ V/m² where it is small."]}, "run_times": {"this_property": ["r²SCAN+rVV10 single point with electric field gradients, 2 runs (10 atoms, 800 eV cutoff): 29 s (704 k-points) and 45 s (1,584 k-points) on 16 vCPUs (AMD EPYC).", "r²SCAN+rVV10 single point (10 atoms, 350 k-points): 35 s on 4 vCPUs (AMD EPYC).", "Together these used 22 vCPU-minutes."]}}